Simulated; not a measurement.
{"material": "amorphous P₀.₉Ga₀.₁O₂.₄ on Ge", "family": "amorphous insulators on silicon, germanium and other cubic channels", "design": {"channel": "Ge", "host": "P", "guest": "Ga", "share": 0.1, "nitrogen": 0}, "what": "band alignment of amorphous P₀.₉Ga₀.₁O₂.₄ and Ge(001), as the mean of 10 stacks", "method": "A stack is periodic, with two abrupt interfaces on Ge(001), and has no native oxide, interlayer, hydrogen or fixed charge. The insulator has just enough extra anions to take the electrons of the faces' cut bonds. The insulator was melted and quenched between the faces by the learned potential PET-MAD, with every mass set to 25 u, under restraints that keep the channel whole, its back bonds free of anions, the anions apart and the film unpolarised. Then r²SCAN relaxed it for up to about eight steps at one k-point, with the channel's inner planes held, and lined up the two sides by the potentials at their atoms. The insulator's edges are medians over 6 cells of the glass alone, which PET-MAD quenched and r²SCAN relaxed. They are from PBE0 with 1/ε∞ of exact exchange, in one snapshot of PET-MAD's zero-point and 300 K vibrations. The channel's edges are HSE06's at r²SCAN's lattice, with the valence edge raised as spin–orbit coupling raises r²SCAN's. The code is our DFT code, but for the channel's lattice and spin–orbit shift and the glass's ε∞, which are VASP's. The optical permittivity is from r²SCAN in VASP.", "check_against_measurements": {"summary": "This method failed its check, against internal photoemission from one group on 12 channels and photoemission from seven groups on silicon. Between channels, a change in the insulator's conduction edge over the channel's valence edge was 0.68 eV off (root mean square), where 0.5 was allowed and predicting no change gives 0.70. A change of insulator was 0.69 eV off for electrons, against 0.64, and 0.87 for holes, against 0.92. Without silica, both were about twice as far off as predicting no change. Against internal photoemission, the conduction edges of insulators other than silica lay 0.5 eV too low on silicon, on average, and 0.5 eV too high on germanium. Barriers for holes were 0.7 eV too high on average, and Al₂O₃'s and HfO₂'s on silicon 0.9 to 2.3 eV too high. Nine of the alloy channels weren't compared, SiGe among them. The channel's gap, which the barrier for electrons subtracts, is unchecked, as are the density, the permittivity and the bonds.", "properties": {}}, "caveats": ["The potential feels no long-range field, and it sets where the ions near the interface end up, and so the interface's dipole. Melting eight pairs again in r²SCAN moved their mean barriers by up to 0.7 eV, and the standard errors leave that out.", "A stack has a gap if r²SCAN gives it over 0.3 eV at its one k-point. The others are averaged in, and the mean is unsound if they are the majority.", "By our own rule, a cell is partly crystallised if its cations' strongest Bragg peak is over half a perfect crystal's. Glassy ones have 0.15 to 0.4 of it, and some lie between.", "The hybrid's gaps of these glasses can miss those of real films by about 2 eV either way. Silica's is 9.9 eV against a measured 8.9 (Afanas'ev and Stesmans, 2000)."], "percent_of_stacks_with_a_gap": 30.0, "channel_gap_ev": 0.618, "values": {"electron_barrier_ev": null, "hole_barrier_ev": null, "insulator_gap_ev": 8.883, "density_g_cm3": 2.085, "optical_permittivity": 2.036}, "standard_errors_of_sampling": {"electron_barrier_ev": 0.276, "hole_barrier_ev": 0.255, "insulator_gap_ev": 0.112, "density_g_cm3": 0.063, "optical_permittivity": 0.037}, "standard_deviation_between_stacks_ev": 0.789, "with_the_glass_edges_from": {"r2scan": {"electron_barrier_ev": null, "hole_barrier_ev": null}, "hse06": {"electron_barrier_ev": null, "hole_barrier_ev": null}, "dielectric_dependent_pbe0_at_rest": {"electron_barrier_ev": null, "hole_barrier_ev": null}}, "partly_crystallised_but_counted_with_the_rest": {"stacks": "0 of 10", "cells_of_the_glass": "0 of 6"}, "definitions": "The barrier for holes is the channel's valence edge less the insulator's, and that for electrons is the insulator's conduction edge less the channel's. By our own rule, the glass's valence edge passes over one filled level for every 20 anions, which in oxides usually puts it 0.2 to 0.7 eV under the highest, and with nitrogen can put it further. Its conduction edge passes over up to as many empty levels that are spread over fewer than ten atoms.", "notes_on_the_results": {"why_null": "Most of this design's stacks have no gap, so charge can cross their interfaces and pin the line-up. The mean barriers are left null, as are those of each stack with no gap."}, "run_times": ["r²SCAN and HSE06 on the channel's crystal in our DFT code (8 atoms): 44 s on 16 vCPUs (Intel Xeon).", "melt, quench and vibrations of the glass with PET-MAD, 6 runs (109 atoms): 1,324 to 4,031 s each on 4 vCPUs (AMD EPYC, Intel Xeon).", "r²SCAN relaxation of the glass in our DFT code, 6 runs (109 atoms): 533 to 1,363 s each on 16 vCPUs (AMD EPYC, Intel Xeon).", "levels of the glass in our DFT code, once with HSE06 and twice with dielectric-dependent PBE0, 6 runs (109 atoms): 267 to 585 s each on 16 vCPUs (AMD EPYC, Intel Xeon).", "melt and quench of the insulator on the channel with PET-MAD, 10 runs (240 atoms): 1,392 to 3,915 s each on 16 vCPUs (AMD EPYC).", "r²SCAN relaxation of the stack in our DFT code, 10 runs (240 atoms): 289 to 1,195 s each on 16 vCPUs (AMD EPYC, Intel Xeon)."]}